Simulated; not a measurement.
{"subject": "Diffusion of Li along the Σ5 (210)[001] symmetric tilt boundary of Rh (fcc)", "series": ["Solutes and the host's own atoms diffusing along the Σ5 (210)[001] symmetric tilt boundary of Rh (fcc), in which the moving element changes", "Diffusion of Li along grain boundaries of Rh (fcc), in which the boundary changes", "Diffusion of Li along the Σ5 (210)[001] symmetric tilt boundary of metals, in which the host changes"], "method": "Plane-wave PAW r²SCAN, at a cutoff of 450 eV, with no spin–orbit coupling, zero-point energy, tunnelling or entropy. The periodic cell has 150 sites and one defect, 8.5 Å from its images. Its size is fixed, as are the atoms at its second boundary, 13.1 Å away. The perfect crystal's cell has 108 sites, and meshes that are about as dense. A learned potential proposed the defect's forms and the hops between them, some of several atoms at once, within about 4.5 Å of the boundary. An optimiser of ours then relaxed on r²SCAN's forces the forms that might be lowest, and the forms and saddles of the lowest routes, aiming at 0.03 eV/Å, on 5 k-points and with a Gaussian smearing of 0.25 eV. Those runs had no spin. It passed by those of the host's hops that the potential, corrected by the case's DFT results, put about 0.3 eV or more under their route's top. For some lesser hop it found only a path that stays under the route's top, and no saddle. Hops in which atoms pass from site to site in a ring round the cell were left out. Each relaxed hop was traced from end to end, in steps that move no atom by more than about 1 Å, so a short one may have no points but its ends and its top. No frequencies were calculated. Each energy is a single point on 25 k-points, with a search for lower electronic states, extrapolated from a smearing of 0.15 eV. There the program solves a few k-points and interpolates to the rest, and the search's trials take a coarser mesh. The other methods are such single points on r²SCAN's deciding structures, on 25 k-points, scaled to their own volume of Rh: PBEsol (360 eV, lengths × 0.9943) and RPBE (360 eV, lengths × 1.0142). Lengths, charges and moments are r²SCAN's. A route is a chain of hops that carries Li on without end, at least partly along the named direction, and its migration barrier is its highest point over that defect's lowest form. A guest and its vacancy or extra atom travel together, within about half the cell's width, so routes on which they part are left out. Each activation energy counts from the lowest state in its own cell, so where the boundary binds the mover it can have a higher one than the crystal and still carry more. An activation energy adds the cost of forming that defect from the lowest state of Li in the same cell, with the host's atoms taken from or given to the perfect crystal.", "known_errors": "In random cases without a gap, a second search, twice as hard and on another potential, changed the easiest direction's value by 0.03 eV on average (2% of the mean value), and by over 0.1 eV in 4 of 32, and the other direction's by 0.02 eV on average (1% of the mean value), and by over 0.1 eV in 3 of 32. In tests, mostly of metals' grain boundaries, a new search in a cell of about twice the area changed the easiest direction's value by 0.15 eV on average (8% of the mean value), and by over 0.1 eV in 7 of 12, and the other direction's by 0.13 eV on average (6% of the mean value), and by over 0.1 eV in 3 of 11. One ordered boundary or interface at 0 K isn't a real one, which is more disordered and has many routes.", "lab_check": "This sort missed its lab check, of activation energies in metals. Differences between guests in one metal were off by 0.41 eV, or 148% of their measured size. Differences between metals' self-diffusion were off by 0.50 eV, or 54% of their measured size. Most guests' measurements are of the triple product, which includes segregation, and were compared with the route's top over the guest in the perfect crystal. The median of three of our higher-energy boundaries stood for a polycrystal. Each was taken in its easiest direction, though a real polycrystal needs the harder ones too.", "clean_boundary": {"method": "r²SCAN", "crystal": "fcc", "sigma": 5, "disorientation_deg": 36.87, "energy_J_m2": 1.457, "excess_volume_A": 0.38, "work_of_separation_J_m2": 4.15, "roomiest_hole_radius_A": 2.2, "roomiest_hole_radius_in_the_bulk_A": 1.9, "repeat_in_coincidence_cells": 1, "found_by": "A search of 1,798 trials on interatomic potentials, ranked by the learned PET-MAD, varied the grains' slide, the boundary's number of atoms and its repeat, at the crystal's composition. r²SCAN relaxed the lowest candidates, and this is the lowest of those that ended soundly, or the simplest that ties with it."}, "doubts": ["Some of these results are doubtful; see the notes after them."], "in_the_perfect_crystal": [{"defect": "Li on a site", "searched": {"PET-MAD": {"starts": 5, "forms": 1}, "r²SCAN": {"forms": 1}}, "forms": [{"form": "A", "Li": {"neighbours_A": {"Rh": [2.67, 2.67, 2.67, 2.67, 2.67, 2.67, 2.67, 2.67, 2.67, 2.68, 2.68, 2.68]}, "next_atom_beyond_those_A": 3.78, "Voronoi_volume_A3": 13.5, "from_the_nearest_Rh_site_A": 0.0, "Bader_charge_e": 0.85}, "over_the_lowest_form_eV": {"r²SCAN": 0.0}}], "lowest_form_over_the_lowest_state_of_Li_here_eV": {"r²SCAN": 0.0, "PBEsol": 0.0, "RPBE": 0.0}}, {"defect": "Li in place of Rh, with one Rh vacancy", "searched": {"PET-MAD": {"starts": 20, "forms": 5, "paths": 13}, "r²SCAN": {"forms": 4, "paths": 2, "further_tops_looked_at": 1}}, "forms": [{"form": "A", "Li": {"neighbours_A": {"Rh": [2.67, 2.68, 2.68, 2.68, 2.68, 2.68, 2.68, 2.68, 2.68, 2.68, 2.68, 2.68]}, "next_atom_beyond_those_A": 3.78, "Voronoi_volume_A3": 13.6, "from_the_nearest_Rh_site_A": 0.0, "Bader_charge_e": 0.85}, "emptiest_Rh_site_before_it_was_emptied": {"neighbours_A": {"Rh": [2.69, 2.69, 2.69, 2.69, 2.69, 2.69, 2.69, 2.69, 2.69, 2.69, 2.69, 2.69]}, "next_atom_beyond_those_A": 3.8, "Voronoi_volume_A3": 13.7}, "nearest_atom_to_that_site_now_A": 2.64, "Li_to_that_A": 7.11, "over_the_lowest_form_eV": {"r²SCAN": 0.0}}, {"form": "B", "Li": {"neighbours_A": {"Rh": [2.66, 2.66, 2.66, 2.66, 2.68, 2.68, 2.69, 2.69, 2.69, 2.69, 2.69, 2.73]}, "next_atom_beyond_those_A": 3.76, "Voronoi_volume_A3": 13.6, "from_the_nearest_Rh_site_A": 0.04, "Bader_charge_e": 0.85}, "emptiest_Rh_site_before_it_was_emptied": {"neighbours_A": {"Rh": [2.69, 2.69, 2.69, 2.69, 2.69, 2.69, 2.69, 2.69, 2.69, 2.69, 2.69, 2.69]}, "next_atom_beyond_those_A": 3.8, "Voronoi_volume_A3": 13.7}, "nearest_atom_to_that_site_now_A": 2.64, "Li_to_that_A": 5.34, "over_the_lowest_form_eV": {"r²SCAN": 0.0}}, {"form": "C", "Li": {"neighbours_A": {"Rh": [2.66, 2.66, 2.67, 2.68, 2.68, 2.68, 2.68, 2.68, 2.68, 2.68, 2.7, 2.7]}, "next_atom_beyond_those_A": 3.78, "Voronoi_volume_A3": 13.6, "from_the_nearest_Rh_site_A": 0.0, "Bader_charge_e": 0.85}, "emptiest_Rh_site_before_it_was_emptied": {"neighbours_A": {"Rh": [2.69, 2.69, 2.69, 2.69, 2.69, 2.69, 2.69, 2.69, 2.69, 2.69, 2.69, 2.69]}, "next_atom_beyond_those_A": 3.8, "Voronoi_volume_A3": 13.7}, "nearest_atom_to_that_site_now_A": 2.64, "Li_to_that_A": 4.65, "over_the_lowest_form_eV": {"r²SCAN": 0.03}}, {"form": "D", "Li": {"neighbours_A": {"Rh": [2.64, 2.64, 2.64, 2.64, 2.66, 2.66, 2.72, 2.72, 2.72, 2.72, 2.76]}, "next_atom_beyond_those_A": 3.68, "Voronoi_volume_A3": 14.8, "from_the_nearest_Rh_site_A": 0.09, "Bader_charge_e": 0.85}, "emptiest_Rh_site_before_it_was_emptied": {"neighbours_A": {"Rh": [2.69, 2.69, 2.69, 2.69, 2.69, 2.69, 2.69, 2.69, 2.69, 2.69, 2.69, 2.69]}, "next_atom_beyond_those_A": 3.8, "Voronoi_volume_A3": 13.7}, "nearest_atom_to_that_site_now_A": 2.59, "Li_to_that_A": 2.59, "over_the_lowest_form_eV": {"r²SCAN": 0.1}}], "lowest_form_over_the_lowest_state_of_Li_here_eV": {"r²SCAN": 1.79, "PBEsol": 2.03, "RPBE": 1.68}, "main_hops": [{"hop": 1, "between_forms": ["D", "D"], "atoms_that_move_A": [["Li", 2.5]], "Li_at_the_top": {"neighbours_A": {"Rh": [2.4, 2.4, 2.41, 2.41]}, "next_atom_beyond_those_A": 2.93, "Voronoi_volume_A3": 16.8, "Bader_charge_e": 0.85}, "top_over_its_two_ends_eV": {"r²SCAN": [0.45, 0.45]}, "top_over_the_lowest_form_eV": {"r²SCAN": 0.55}}, {"hop": 2, "between_forms": ["D", "D"], "atoms_that_move_A": [["Rh", 2.66]], "Rh_at_the_top": {"neighbours_A": {"Li": [2.35], "Rh": [2.42, 2.48, 2.58, 2.74, 2.75]}, "next_atom_beyond_those_A": 3.11, "Voronoi_volume_A3": 17.1, "Bader_charge_e": -0.04}, "top_over_its_two_ends_eV": {"r²SCAN": [1.57, 1.57]}, "top_over_the_lowest_form_eV": {"r²SCAN": 1.68}}], "lowest_route_in_any_direction": {"hops_in_a_repeat": 4, "repeat_A": 2.69, "highest_hop": 2, "migration_barrier_eV": {"r²SCAN": 1.68, "PBEsol": 1.75, "RPBE": 1.55}}}, {"defect": "Li as an interstitial, or on a site beside an interstitial Rh atom", "searched": {"PET-MAD": {"starts": 41, "forms": 3, "paths": 27}, "r²SCAN": {"forms": 1, "paths": 1}}, "forms": [{"form": "A", "Li": {"neighbours_A": {"Rh": [2.11, 2.11, 2.11, 2.11, 2.11, 2.11]}, "next_atom_beyond_those_A": 3.28, "Voronoi_volume_A3": 9.4, "from_the_nearest_Rh_site_A": 1.9, "Bader_charge_e": 0.77}, "over_the_lowest_form_eV": {"r²SCAN": 0.0}}], "lowest_form_over_the_lowest_state_of_Li_here_eV": {"r²SCAN": 3.1, "PBEsol": 3.23, "RPBE": 3.04}, "main_hops": [{"hop": 1, "between_forms": ["A", "A"], "atoms_that_move_A": [["Li", 2.69]], "Li_at_the_top": {"neighbours_A": {"Rh": [1.86, 1.86]}, "next_atom_beyond_those_A": 2.37, "Voronoi_volume_A3": 10.0, "Bader_charge_e": 0.78}, "top_over_its_two_ends_eV": {"r²SCAN": [1.66, 1.66]}, "top_over_the_lowest_form_eV": {"r²SCAN": 1.66}}], "lowest_route_in_any_direction": {"hops_in_a_repeat": 1, "repeat_A": 2.69, "highest_hop": 1, "migration_barrier_eV": {"r²SCAN": 1.66, "PBEsol": 1.69, "RPBE": 1.52}}}], "at_the_boundary": [{"defect": "Li on a site", "searched": {"PET-MAD": {"starts": 27, "forms": 11}, "r²SCAN": {"forms": 4}}, "forms": [{"form": "A", "Li": {"height_A": 0.04, "neighbours_A": {"Rh": [2.8, 2.8, 2.8, 2.8, 2.81, 2.81, 2.82, 2.82, 2.83, 2.83, 2.84, 2.86]}, "next_atom_beyond_those_A": 3.78, "Voronoi_volume_A3": 16.4, "from_the_nearest_Rh_site_A": 0.02, "Bader_charge_e": 0.86}, "over_the_lowest_form_eV": {"r²SCAN": 0.0}}, {"form": "B", "Li": {"height_A": 3.69, "neighbours_A": {"Rh": [2.57, 2.63, 2.63, 2.63, 2.65, 2.65, 2.66, 2.69, 2.73, 2.73, 2.75, 2.75]}, "next_atom_beyond_those_A": 3.71, "Voronoi_volume_A3": 13.5, "from_the_nearest_Rh_site_A": 0.04, "Bader_charge_e": 0.85}, "over_the_lowest_form_eV": {"r²SCAN": 0.05}}], "lowest_form_over_the_lowest_state_of_Li_here_eV": {"RPBE": 0.0}}, {"defect": "Li in place of Rh, with one Rh vacancy", "searched": {"PET-MAD": {"starts": 252, "forms": 235, "paths": 1567}, "r²SCAN": {"forms": 28, "paths": 20, "further_tops_looked_at": 43}}, "forms": [{"form": "A", "Li": {"height_A": 0.06, "neighbours_A": {"Rh": [2.69, 2.73, 2.73]}, "next_atom_beyond_those_A": 3.08, "Voronoi_volume_A3": 19.7, "from_the_nearest_Rh_site_A": 1.16, "Bader_charge_e": 0.88}, "emptiest_Rh_site_before_it_was_emptied": {"height_A": 1.15, "neighbours_A": {"Rh": [2.37, 2.58, 2.58, 2.6, 2.6, 2.65, 2.65, 2.78, 2.78, 2.85]}, "next_atom_beyond_those_A": 3.63, "Voronoi_volume_A3": 14.3}, "nearest_atom_to_that_site_now_A": 1.21, "Li_to_that_A": 1.21, "over_the_lowest_form_eV": {"r²SCAN": 0.0}}, {"form": "B", "Li": {"height_A": 1.37, "neighbours_A": {"Rh": [2.59, 2.64, 2.65, 2.76, 2.78, 2.84, 2.88, 3.08, 3.1, 3.19, 3.26]}, "next_atom_beyond_those_A": 3.28, "Voronoi_volume_A3": 17.4, "from_the_nearest_Rh_site_A": 0.68, "Bader_charge_e": 0.87}, "emptiest_Rh_site_before_it_was_emptied": {"height_A": 1.22, "neighbours_A": {"Rh": [2.37, 2.59, 2.59, 2.6, 2.61, 2.64, 2.64, 2.79, 2.83, 2.83]}, "next_atom_beyond_those_A": 3.64, "Voronoi_volume_A3": 14.4}, "nearest_atom_to_that_site_now_A": 2.1, "Li_to_that_A": 2.12, "over_the_lowest_form_eV": {"r²SCAN": 0.21}}, {"form": "C", "Li": {"height_A": 1.25, "neighbours_A": {"Rh": [2.31, 2.49, 2.53, 2.54, 2.61, 2.62, 2.66, 2.74, 2.86, 2.89]}, "next_atom_beyond_those_A": 3.57, "Voronoi_volume_A3": 13.9, "from_the_nearest_Rh_site_A": 0.08, "Bader_charge_e": 0.84}, "emptiest_Rh_site_before_it_was_emptied": {"height_A": 1.15, "neighbours_A": {"Rh": [2.37, 2.58, 2.58, 2.6, 2.6, 2.65, 2.65, 2.78, 2.78, 2.85]}, "next_atom_beyond_those_A": 3.63, "Voronoi_volume_A3": 14.3}, "nearest_atom_to_that_site_now_A": 2.09, "Li_to_that_A": 4.51, "over_the_lowest_form_eV": {"r²SCAN": 0.36}}, {"form": "D", "Li": {"height_A": 1.26, "neighbours_A": {"Rh": [2.31, 2.49, 2.54, 2.54, 2.62, 2.63, 2.65, 2.74, 2.86, 2.88]}, "next_atom_beyond_those_A": 3.56, "Voronoi_volume_A3": 13.9, "from_the_nearest_Rh_site_A": 0.08, "Bader_charge_e": 0.84}, "emptiest_Rh_site_before_it_was_emptied": {"height_A": 1.15, "neighbours_A": {"Rh": [2.37, 2.58, 2.58, 2.6, 2.6, 2.65, 2.65, 2.78, 2.78, 2.85]}, "next_atom_beyond_those_A": 3.63, "Voronoi_volume_A3": 14.3}, "nearest_atom_to_that_site_now_A": 2.07, "Li_to_that_A": 5.12, "over_the_lowest_form_eV": {"r²SCAN": 0.37}}, {"form": "E", "Li": {"height_A": 1.31, "neighbours_A": {"Rh": [2.31, 2.44, 2.46, 2.53, 2.59, 2.59, 2.62, 2.72, 2.86, 2.87]}, "next_atom_beyond_those_A": 3.49, "Voronoi_volume_A3": 13.3, "from_the_nearest_Rh_site_A": 0.16, "Bader_charge_e": 0.83}, "emptiest_Rh_site_before_it_was_emptied": {"height_A": 1.22, "neighbours_A": {"Rh": [2.37, 2.59, 2.59, 2.6, 2.61, 2.64, 2.64, 2.79, 2.83, 2.83]}, "next_atom_beyond_those_A": 3.64, "Voronoi_volume_A3": 14.4}, "nearest_atom_to_that_site_now_A": 2.01, "Li_to_that_A": 3.93, "host_atoms_well_off_their_sites": 1, "over_the_lowest_form_eV": {"r²SCAN": 0.64}}, {"form": "F", "Li": {"height_A": 1.56, "neighbours_A": {"Rh": [2.63, 2.64, 2.71, 2.71, 2.74, 2.74, 2.8, 2.82, 2.92, 2.96, 3.04]}, "next_atom_beyond_those_A": 3.31, "Voronoi_volume_A3": 16.1, "from_the_nearest_Rh_site_A": 0.37, "Bader_charge_e": 0.86}, "emptiest_Rh_site_before_it_was_emptied": {"height_A": 1.87, "neighbours_A": {"Rh": [2.61, 2.64, 2.64, 2.7, 2.71, 2.71, 2.73, 2.74, 2.74, 2.76, 2.76]}, "next_atom_beyond_those_A": 3.66, "Voronoi_volume_A3": 15.0}, "nearest_atom_to_that_site_now_A": 2.18, "Li_to_that_A": 4.47, "over_the_lowest_form_eV": {"r²SCAN": 0.9}}], "main_hops": [{"hop": 1, "between_forms": ["E", "B"], "atoms_that_move_A": [["Li", 2.25], ["Rh", 2.14]], "Li_at_the_top": {"height_A": 1.29, "neighbours_A": {"Rh": [2.36, 2.45, 2.52, 2.65, 2.67, 2.79, 2.83, 2.89, 2.93]}, "next_atom_beyond_those_A": 3.22, "Voronoi_volume_A3": 15.4, "Bader_charge_e": 0.84}, "top_over_its_two_ends_eV": {"r²SCAN": [0.53, 0.97]}, "top_over_the_lowest_form_eV": {"r²SCAN": 1.17}}, {"hop": 2, "between_forms": ["one that isn't listed", "E"], "atoms_that_move_A": [["Rh", 2.16], ["Rh", 2.04]], "Rh_at_the_top": {"height_A": 1.43, "neighbours_A": {"Rh": [2.46, 2.47, 2.51, 2.56, 2.6, 2.62]}, "next_atom_beyond_those_A": 2.95, "Voronoi_volume_A3": 15.6, "Bader_charge_e": -0.02}, "top_over_the_lowest_form_eV": {"r²SCAN": 1.27}}, {"hop": 3, "between_forms": ["one that isn't listed", "one that isn't listed"], "atoms_that_move_A": [["Rh", 2.72], ["Rh", 1.89]], "Rh_at_the_top": {"height_A": 1.26, "neighbours_A": {"Rh": [2.39, 2.51, 2.53, 2.67, 2.7, 2.79, 2.82, 2.87], "Li": [2.91]}, "next_atom_beyond_those_A": 3.38, "Voronoi_volume_A3": 16.0, "Bader_charge_e": -0.06}, "top_over_the_lowest_form_eV": {"r²SCAN": 1.31}}, {"hop": 4, "between_forms": ["F", "B"], "atoms_that_move_A": [["Rh", 2.18]], "Rh_at_the_top": {"height_A": 1.4, "neighbours_A": {"Rh": [2.46, 2.5, 2.54, 2.56, 2.59]}, "next_atom_beyond_those_A": 3.01, "Voronoi_volume_A3": 17.4, "Bader_charge_e": -0.03}, "top_over_its_two_ends_eV": {"r²SCAN": [0.41, 1.1]}, "top_over_the_lowest_form_eV": {"r²SCAN": 1.31}}, {"hop": 5, "between_forms": ["one that isn't listed", "B"], "atoms_that_move_A": [["Rh", 2.58], ["Rh", 2.56]], "Rh_at_the_top": {"height_A": 1.46, "neighbours_A": {"Rh": [2.45, 2.46, 2.52, 2.54, 2.59, 2.74, 2.89]}, "next_atom_beyond_those_A": 3.09, "Voronoi_volume_A3": 15.8, "Bader_charge_e": 0.01}, "top_over_the_lowest_form_eV": {"r²SCAN": 1.4}}, {"hop": 6, "between_forms": ["D", "C"], "atoms_that_move_A": [["Rh", 2.61], ["Rh", 2.56]], "Rh_at_the_top": {"height_A": 1.1, "neighbours_A": {"Rh": [2.44, 2.47, 2.5, 2.57, 2.66, 2.73, 2.74, 2.98]}, "next_atom_beyond_those_A": 3.19, "Voronoi_volume_A3": 15.5, "Bader_charge_e": 0.03}, "top_over_its_two_ends_eV": {"r²SCAN": [1.05, 1.07]}, "top_over_the_lowest_form_eV": {"r²SCAN": 1.43}}], "lowest_route_along_[001]": {"hops_in_a_repeat": 9, "repeat_A": {"[001]": 3.8, "[1-20]": 0.0}, "highest_hop": 4, "migration_barrier_eV": {"r²SCAN": 1.31, "PBEsol": 1.46, "RPBE": 1.22}}, "lowest_route_along_[1-20]": {"hops_in_a_repeat": 8, "repeat_A": {"[001]": 1.9, "[1-20]": 4.25}, "highest_hop": 6, "migration_barrier_eV": {"r²SCAN": 1.43, "PBEsol": 1.51, "RPBE": 1.37}}}, {"defect": "Li as an interstitial, or on a site beside an interstitial Rh atom", "searched": {"PET-MAD": {"starts": 155, "forms": 21, "paths": 168}, "r²SCAN": {"forms": 4, "paths": 5, "further_tops_looked_at": 4}}, "forms": [{"form": "A", "Li": {"height_A": 0.05, "neighbours_A": {"Rh": [2.26, 2.27, 2.4, 2.4, 2.41, 2.42, 2.45, 2.68, 2.69]}, "next_atom_beyond_those_A": 3.07, "Voronoi_volume_A3": 11.3, "from_the_nearest_Rh_site_A": 2.11, "Bader_charge_e": 0.81}, "over_the_lowest_form_eV": {"r²SCAN": 0.0}}, {"form": "B", "Li": {"height_A": 1.3, "neighbours_A": {"Rh": [2.39, 2.4, 2.42, 2.52, 2.57, 2.61, 2.7, 2.79, 2.83]}, "next_atom_beyond_those_A": 3.0, "Voronoi_volume_A3": 13.6, "from_the_nearest_Rh_site_A": 0.25, "Bader_charge_e": 0.84}, "Rh_atom_farthest_off_a_site": {"height_A": 0.2, "neighbours_A": {"Rh": [2.33, 2.43, 2.47, 2.51, 2.53, 2.55, 2.69, 2.79, 2.87], "Li": [2.4]}, "next_atom_beyond_those_A": 3.3, "Voronoi_volume_A3": 12.3, "from_the_nearest_Rh_site_A": 2.01}, "Li_to_that_A": 2.4, "host_atoms_well_off_their_sites": 1, "over_the_lowest_form_eV": {"r²SCAN": 0.91}}, {"form": "C", "Li": {"height_A": 1.23, "neighbours_A": {"Rh": [2.4, 2.41, 2.41, 2.54, 2.54, 2.6, 2.66, 2.77, 2.9, 2.95, 3.07]}, "next_atom_beyond_those_A": 3.53, "Voronoi_volume_A3": 13.5, "from_the_nearest_Rh_site_A": 0.21, "Bader_charge_e": 0.83}, "Rh_atom_farthest_off_a_site": {"height_A": 0.07, "neighbours_A": {"Rh": [2.33, 2.42, 2.45, 2.52, 2.53, 2.54, 2.69, 2.78, 2.96], "Li": [2.41]}, "next_atom_beyond_those_A": 3.21, "Voronoi_volume_A3": 12.4, "from_the_nearest_Rh_site_A": 2.01}, "Li_to_that_A": 2.41, "host_atoms_well_off_their_sites": 1, "over_the_lowest_form_eV": {"r²SCAN": 0.97}}, {"form": "D", "Li": {"height_A": 0.05, "neighbours_A": {"Rh": [2.24, 2.24, 2.39, 2.45, 2.45, 2.46, 2.46, 2.64, 2.64]}, "next_atom_beyond_those_A": 3.13, "Voronoi_volume_A3": 11.6, "from_the_nearest_Rh_site_A": 2.06, "Bader_charge_e": 0.81}, "host_atoms_well_off_their_sites": 2, "over_the_lowest_form_eV": {"r²SCAN": 1.37}}], "lowest_form_over_the_lowest_state_of_Li_here_eV": {"r²SCAN": 0.0, "PBEsol": 0.0, "RPBE": 0.07}, "main_hops": [{"hop": 1, "between_forms": ["A", "B"], "atoms_that_move_A": [["Li", 2.17], ["Rh", 2.12]], "Li_at_the_top": {"height_A": 0.62, "neighbours_A": {"Rh": [2.26, 2.3, 2.42, 2.49, 2.59, 2.64, 2.66, 2.79]}, "next_atom_beyond_those_A": 3.15, "Voronoi_volume_A3": 13.5, "Bader_charge_e": 0.83}, "top_over_its_two_ends_eV": {"r²SCAN": [1.33, 0.43]}, "top_over_the_lowest_form_eV": {"r²SCAN": 1.33}}, {"hop": 2, "between_forms": ["B", "B"], "atoms_that_move_A": [["Rh", 2.26], ["Rh", 2.26]], "Rh_at_the_top": {"height_A": 0.26, "neighbours_A": {"Li": [2.32], "Rh": [2.41, 2.43, 2.45, 2.59, 2.71, 2.75, 2.77, 3.01]}, "next_atom_beyond_those_A": 3.32, "Voronoi_volume_A3": 14.1, "Bader_charge_e": -0.09}, "top_over_its_two_ends_eV": {"r²SCAN": [0.46, 0.46]}, "top_over_the_lowest_form_eV": {"r²SCAN": 1.37}}, {"hop": 3, "between_forms": ["D", "C"], "atoms_that_move_A": [["Li", 3.7], ["Rh", 1.53]], "Li_at_the_top": {"height_A": 0.73, "neighbours_A": {"Rh": [2.16, 2.24, 2.24, 2.42, 2.42, 2.67, 2.67]}, "next_atom_beyond_those_A": 2.94, "Voronoi_volume_A3": 12.7, "Bader_charge_e": 0.82}, "top_over_its_two_ends_eV": {"r²SCAN": [0.41, 0.81]}, "top_over_the_lowest_form_eV": {"r²SCAN": 1.78}}, {"hop": 4, "between_forms": ["A", "D"], "atoms_that_move_A": [["Rh", 1.72], ["Rh", 1.68]], "Rh_at_the_top": {"height_A": 0.19, "neighbours_A": {"Rh": [2.35, 2.37, 2.45, 2.56, 2.64, 2.68, 2.69, 2.77]}, "next_atom_beyond_those_A": 3.19, "Voronoi_volume_A3": 14.8, "Bader_charge_e": -0.0}, "top_over_its_two_ends_eV": {"r²SCAN": [1.81, 0.44]}, "top_over_the_lowest_form_eV": {"r²SCAN": 1.81}}], "lowest_route_along_[001]": {"hops_in_a_repeat": 3, "repeat_A": {"[001]": 3.8, "[1-20]": 0.0}, "highest_hop": 2, "migration_barrier_eV": {"r²SCAN": 1.37, "PBEsol": 1.53, "RPBE": 1.28}}, "lowest_route_along_[1-20]": {"hops_in_a_repeat": 3, "repeat_A": {"[001]": 1.9, "[1-20]": 4.25}, "highest_hop": 4, "migration_barrier_eV": {"r²SCAN": 1.81, "PBEsol": 2.01, "RPBE": 1.68}}}], "result": {"in the perfect crystal": {"carried_in_r²SCAN_by": "Li in place of Rh, with one Rh vacancy", "activation_energy_eV": {"r²SCAN": 3.46, "PBEsol": 3.78, "RPBE": 3.23}}, "along [001]": {"carried_in_r²SCAN_by": "Li as an interstitial, or on a site beside an interstitial Rh atom", "activation_energy_eV": {"r²SCAN": 1.37, "PBEsol": 1.53, "RPBE": 1.35}}, "along [1-20]": {"carried_in_r²SCAN_by": "Li as an interstitial, or on a site beside an interstitial Rh atom", "activation_energy_eV": {"r²SCAN": 1.81, "PBEsol": 2.01, "RPBE": 1.75}}, "segregation_energy_eV_negative_if_bound": {"r²SCAN": -0.21, "PBEsol": -0.34, "RPBE": -0.24}, "easiest_top_over_the_lowest_state_in_the_perfect_crystal_eV": {"r²SCAN": 1.16, "PBEsol": 1.19, "RPBE": 1.11}, "easiest_direction_less_the_perfect_crystal_eV": {"r²SCAN": -2.1, "PBEsol": -2.25, "RPBE": -1.88}, "agreement": "The methods agree on the sign. In r²SCAN, PBEsol and RPBE the activation energy is lower along the boundary. They span 0.37 eV, or 16% of the largest.", "with_the_segregation_energy_counted": {"about": "That difference plus the segregation energy is the change in the activation energy of the flux of Li, while it's dilute and in equilibrium with the perfect crystal. A strongly bound one soon fills its sites, and then gains less.", "easiest_direction_less_the_perfect_crystal_eV": {"r²SCAN": -2.31, "PBEsol": -2.59, "RPBE": -2.12}, "agreement": "The methods agree on the sign. In r²SCAN, PBEsol and RPBE that flux has a lower activation energy along the boundary. They span 0.47 eV, or 18% of the largest."}, "log10_rates": {"about": "The common logarithm of (kT/h) exp(−E/kT), per second, with that activation energy as E. The prefactor is assumed, and entropies and correlation are left out, so it may be off by a few powers of ten.", "at_100_C": {"easiest direction": {"r²SCAN": -5.6, "PBEsol": -7.8, "RPBE": -5.3, "spread": 2.5}, "perfect crystal": {"r²SCAN": -33.8, "PBEsol": -38.2, "RPBE": -30.7, "spread": 7.5}}, "at_400_C": {"easiest direction": {"r²SCAN": 2.9, "PBEsol": 1.7, "RPBE": 3.0, "spread": 1.3}, "perfect crystal": {"r²SCAN": -12.8, "PBEsol": -15.2, "RPBE": -11.0, "spread": 4.2}}}}, "structures": {"of": "Li as an interstitial, or on a site beside an interstitial Rh atom, at the boundary, relaxed in r²SCAN", "cell_A": [[9.5016, -4.2492, 0.0], [0.0, 8.4984, 0.0], [0.0, 0.0, 26.248]], "boundary_at_z_A": 13.12, "symbols": "Rh Rh Rh Rh Rh Rh Rh Rh Rh Rh Rh Rh Rh Rh Rh Rh Rh Rh Rh Rh Rh Rh Rh Rh Rh Rh Rh Rh Rh Rh Rh Rh Rh Rh Rh Rh Rh Rh Rh Rh Rh Rh Rh Rh Rh Rh Rh Rh Rh Rh Rh Rh Rh Rh Rh Rh Rh Rh Rh Rh Rh Rh Rh Rh Rh Rh Rh Rh Rh Rh Rh Rh Rh Rh Rh Rh Rh Rh Rh Rh Rh Rh Rh Rh Rh Rh Rh Rh Rh Rh Rh Rh Rh Rh Rh Rh Rh Rh Rh Rh Rh Rh Rh Rh Rh Rh Rh Rh Rh Rh Rh Rh Rh Rh Rh Rh Rh Rh Rh Rh Rh Rh Rh Rh Rh Rh Rh Rh Rh Rh Rh Rh Rh Rh Rh Rh Rh Rh Rh Rh Rh Rh Rh Rh Rh Rh Rh Rh Rh Rh Li", "lowest_form_A": [[0.95, 2.61, 1.15], [2.85, 0.88, 1.79], [2.85, 0.83, 24.38], [0.95, 2.54, 25.02], [0.95, 0.02, 26.21], [4.75, 2.61, 1.15], [6.65, 0.88, 1.79], [6.65, 0.83, 24.38], [4.75, 2.54, 25.02], [4.75, 0.02, 26.21], [2.85, 6.86, 1.15], [4.75, 5.13, 1.79], [4.75, 5.08, 24.38], [2.85, 6.79, 25.02], [2.85, 4.27, 26.21], [8.55, 2.61, 1.15], [10.45, 0.88, 1.79], [10.45, 0.83, 24.38], [8.55, 2.54, 25.02], [8.55, 0.02, 26.21], [6.65, 6.86, 1.15], [8.55, 5.13, 1.79], [8.55, 5.08, 24.38], [6.65, 6.79, 25.02], [6.65, 4.27, 26.21], [-0.95, 3.43, 2.69], [0.95, 1.71, 3.57], [2.85, 0.03, 4.37], [-0.95, 2.57, 5.24], [0.95, 0.88, 6.12], [0.95, 3.44, 6.9], [2.85, 1.74, 7.79], [0.96, 0.04, 8.66], [0.95, 2.6, 9.44], [2.85, 0.88, 10.37], [-0.96, 3.42, 11.24], [0.87, 1.69, 11.88], [0.94, 4.23, 13.09], [-0.96, 3.37, 14.93], [2.85, 0.82, 15.8], [0.95, 2.54, 16.73], [-0.95, 4.23, 17.52], [2.85, 1.68, 18.38], [0.95, 3.38, 19.27], [0.95, 0.82, 20.05], [-0.95, 2.51, 20.93], [0.95, 4.22, 21.8], [0.95, 1.65, 22.59], [-0.95, 3.38, 23.48], [2.85, 3.43, 2.69], [4.75, 1.71, 3.57], [6.65, 0.03, 4.37], [2.85, 2.57, 5.24], [4.75, 0.88, 6.12], [4.75, 3.44, 6.9], [6.65, 1.74, 7.78], [4.75, 0.04, 8.66], [4.75, 2.6, 9.44], [6.68, 0.86, 10.31], [2.85, 3.46, 11.1], [4.83, 1.69, 11.88], [4.76, 4.23, 13.09], [4.81, 1.63, 14.29], [2.85, 3.41, 15.07], [6.67, 0.81, 15.85], [4.75, 2.54, 16.73], [2.85, 4.24, 17.57], [6.65, 1.68, 18.39], [4.75, 3.38, 19.27], [4.75, 0.82, 20.05], [2.85, 2.51, 20.93], [4.75, 4.22, 21.8], [4.75, 1.65, 22.59], [2.85, 3.38, 23.48], [0.95, 7.68, 2.69], [2.85, 5.96, 3.57], [4.75, 4.28, 4.37], [0.95, 6.82, 5.24], [2.85, 5.13, 6.1], [2.85, 7.68, 6.91], [4.75, 5.99, 7.78], [2.85, 4.3, 8.6], [2.85, 6.85, 9.46], [4.76, 5.13, 10.33], [0.95, 7.66, 11.25], [2.85, 5.93, 11.89], [2.85, 8.39, 13.1], [2.85, 5.88, 14.28], [0.95, 7.62, 14.92], [4.76, 5.07, 15.84], [2.85, 6.79, 16.71], [0.95, 8.48, 17.51], [4.75, 5.94, 18.39], [2.85, 7.63, 19.26], [2.85, 5.07, 20.06], [0.95, 6.76, 20.93], [2.85, 8.46, 21.8], [2.85, 5.9, 22.6], [0.95, 7.63, 23.48], [6.65, 3.43, 2.69], [8.55, 1.71, 3.57], [10.45, 0.02, 4.37], [6.65, 2.57, 5.24], [8.56, 0.88, 6.11], [8.55, 3.44, 6.9], [10.45, 1.74, 7.78], [8.56, 0.03, 8.64], [8.56, 2.6, 9.45], [10.44, 0.88, 10.33], [6.66, 3.42, 11.24], [8.55, 1.7, 11.9], [8.55, 4.23, 13.09], [8.55, 1.64, 14.27], [6.66, 3.37, 14.93], [10.44, 0.82, 15.84], [8.55, 2.54, 16.72], [6.65, 4.23, 17.52], [10.45, 1.69, 18.39], [8.55, 3.38, 19.26], [8.55, 0.82, 20.05], [6.65, 2.51, 20.93], [8.55, 4.22, 21.8], [8.55, 1.65, 22.59], [6.65, 3.38, 23.48], [4.75, 7.68, 2.69], [6.65, 5.96, 3.57], [8.55, 4.28, 4.37], [4.75, 6.82, 5.24], [6.65, 5.12, 6.11], [6.65, 7.69, 6.9], [8.55, 5.98, 7.78], [6.65, 4.28, 8.64], [6.65, 6.85, 9.45], [8.53, 5.11, 10.31], [4.75, 7.66, 11.25], [6.65, 5.95, 11.9], [6.66, 8.48, 13.09], [6.65, 5.89, 14.27], [4.76, 7.62, 14.92], [8.53, 5.06, 15.85], [6.65, 6.79, 16.72], [4.75, 8.48, 17.51], [8.55, 5.93, 18.39], [6.65, 7.63, 19.26], [6.65, 5.07, 20.05], [4.75, 6.76, 20.93], [6.65, 8.46, 21.8], [6.65, 5.9, 22.59], [4.75, 7.63, 23.48], [0.89, 1.63, 14.29], [2.85, 2.34, 13.07]], "top_of_the_easiest_route_A": [[0.95, 2.61, 1.15], [2.85, 0.88, 1.79], [2.85, 0.83, 24.38], [0.95, 2.54, 25.02], [0.95, 0.02, 26.21], [4.75, 2.61, 1.15], [6.65, 0.88, 1.79], [6.65, 0.83, 24.38], [4.75, 2.54, 25.02], [4.75, 0.02, 26.21], [2.85, 6.86, 1.15], [4.75, 5.13, 1.79], [4.75, 5.08, 24.38], [2.85, 6.79, 25.02], [2.85, 4.27, 26.21], [8.55, 2.61, 1.15], [10.45, 0.88, 1.79], [10.45, 0.83, 24.38], [8.55, 2.54, 25.02], [8.55, 0.02, 26.21], [6.65, 6.86, 1.15], [8.55, 5.13, 1.79], [8.55, 5.08, 24.38], [6.65, 6.79, 25.02], [6.65, 4.27, 26.21], [-0.95, 3.41, 2.69], [0.95, 1.67, 3.56], [2.85, -0.02, 4.37], [-0.96, 2.52, 5.23], [0.95, 0.81, 6.11], [0.95, 3.36, 6.89], [2.84, 1.64, 7.77], [0.95, -0.06, 8.67], [0.95, 2.51, 9.42], [2.88, 0.73, 10.31], [-0.95, 3.28, 11.24], [0.95, 4.44, 13.12], [-0.27, 2.0, 13.39], [-1.03, 3.56, 15.06], [2.83, 0.93, 15.79], [0.95, 2.65, 16.66], [-0.94, 4.33, 17.55], [2.84, 1.76, 18.36], [0.95, 3.45, 19.24], [0.95, 0.88, 20.03], [-0.95, 2.56, 20.92], [0.95, 4.25, 21.78], [0.95, 1.68, 22.58], [-0.95, 3.39, 23.48], [2.85, 3.41, 2.69], [4.75, 1.68, 3.57], [6.65, -0.02, 4.37], [2.85, 2.52, 5.23], [4.75, 0.81, 6.1], [4.75, 3.36, 6.91], [6.65, 1.64, 7.77], [4.77, -0.08, 8.61], [4.74, 2.48, 9.45], [6.64, 0.76, 10.31], [2.85, 3.28, 11.24], [4.74, 1.55, 11.88], [4.78, 4.24, 13.06], [4.79, 1.78, 14.28], [2.93, 3.56, 15.06], [6.64, 0.94, 15.87], [4.76, 2.65, 16.74], [2.84, 4.33, 17.55], [6.66, 1.78, 18.39], [4.76, 3.46, 19.26], [4.75, 0.89, 20.05], [2.85, 2.56, 20.92], [4.75, 4.26, 21.8], [4.75, 1.68, 22.59], [2.85, 3.39, 23.48], [0.95, 7.66, 2.69], [2.85, 5.93, 3.57], [4.75, 4.23, 4.37], [0.95, 6.76, 5.24], [2.85, 5.06, 6.1], [2.85, 7.6, 6.9], [4.75, 5.89, 7.77], [2.85, 4.17, 8.65], [2.85, 6.74, 9.44], [4.76, 5.01, 10.31], [0.95, 7.48, 11.2], [2.88, 5.8, 11.86], [2.98, 8.23, 12.94], [2.87, 6.02, 14.27], [0.95, 7.78, 14.86], [4.76, 5.19, 15.87], [2.84, 6.91, 16.71], [0.95, 8.59, 17.46], [4.74, 6.02, 18.39], [2.85, 7.7, 19.26], [2.85, 5.14, 20.07], [0.95, 6.82, 20.93], [2.85, 8.51, 21.79], [2.85, 5.93, 22.6], [0.95, 7.65, 23.48], [6.65, 3.41, 2.69], [8.55, 1.68, 3.57], [10.45, -0.02, 4.38], [6.65, 2.52, 5.23], [8.55, 0.81, 6.1], [8.55, 3.36, 6.9], [10.45, 1.64, 7.78], [8.55, -0.08, 8.65], [8.55, 2.49, 9.44], [10.45, 0.72, 10.33], [6.61, 3.29, 11.19], [8.52, 1.55, 11.86], [8.42, 3.98, 12.94], [8.53, 1.77, 14.27], [6.65, 3.47, 14.94], [10.45, 0.94, 15.83], [8.56, 2.66, 16.71], [6.66, 4.33, 17.52], [10.45, 1.78, 18.39], [8.56, 3.46, 19.26], [8.56, 0.89, 20.07], [6.66, 2.57, 20.93], [8.55, 4.26, 21.79], [8.55, 1.68, 22.6], [6.65, 3.4, 23.48], [4.75, 7.66, 2.69], [6.65, 5.93, 3.57], [8.55, 4.23, 4.37], [4.75, 6.76, 5.23], [6.65, 5.06, 6.1], [6.65, 7.61, 6.91], [8.56, 5.89, 7.77], [6.63, 4.17, 8.61], [6.66, 6.73, 9.45], [8.52, 4.98, 10.32], [4.78, 7.54, 11.19], [6.66, 5.8, 11.88], [6.62, 8.49, 13.06], [6.61, 6.03, 14.28], [4.76, 7.72, 14.94], [8.57, 5.18, 15.79], [6.64, 6.9, 16.74], [4.74, 8.58, 17.52], [8.56, 6.01, 18.36], [6.65, 7.71, 19.26], [6.65, 5.14, 20.05], [4.75, 6.82, 20.93], [6.65, 8.51, 21.8], [6.65, 5.93, 22.59], [4.75, 7.65, 23.48], [2.16, 2.0, 13.4], [0.95, 1.4, 11.51]]}, "notes_on_the_results": {"doubts": ["For Li in place of Rh, with one Rh vacancy, at the boundary: in this narrow cell it can travel through its periodic image, by a closed row of displaced atoms or by leaving a part of itself behind, which is no lone defect's route. Such forms, and the hops whose proposed paths do so, were set aside. "]}, "run_times": ["search for forms and paths on the learned potential PET-MAD, 36 runs (107 to 151 atoms): 2 to 1,109 s each on 8 vCPUs (AMD EPYC, AMD EPYC 9755, Intel Xeon).", "search for forms and paths on the learned potential PET-MAD, 5 runs (149 to 151 atoms): 44 to 3,427 s each on 16 vCPUs (AMD EPYC, AMD EPYC 9755, Intel Xeon).", "force constants on the learned potential PET-MAD, from which DFT's optimiser starts, 23 runs (149 to 151 atoms): 43 to 230 s each on 8 vCPUs (AMD EPYC, AMD EPYC 9755, Intel Xeon).", "r²SCAN relaxations of forms, paths and saddles in the DFT code, 36 runs (149 to 151 atoms): 9 to 155 s each on one H100.", "r²SCAN single point, with a search for lower electronic states, in the DFT code, 31 runs (107 to 151 atoms): 33 to 92 s each on one H100.", "PBEsol stresses of the perfect crystal, for its lattice, in the DFT code (1 atoms): 6 s on 16 vCPUs (AMD EPYC).", "PBEsol single point, with a search for lower electronic states, in the DFT code, 12 runs (149 to 151 atoms): 26 to 42 s each on one H100.", "RPBE stresses of the perfect crystal, for its lattice, in the DFT code (1 atoms): 5 s on 16 vCPUs (AMD EPYC).", "RPBE single point, with a search for lower electronic states, in the DFT code, 12 runs (149 to 151 atoms): 27 to 43 s each on one H100.", "r²SCAN single point, with a search for lower electronic states, in the DFT code, 2 runs (108 to 150 atoms): 39 to 61 s each on one H200.", "PBEsol single point, with a search for lower electronic states, in the DFT code (150 atoms): 33 s on one H200.", "RPBE single point, with a search for lower electronic states, in the DFT code (150 atoms): 27 s on one H200.", "r²SCAN relaxations of forms, paths and saddles in the DFT code, 8 runs (107 to 109 atoms): 256 to 699 s each on 8 vCPUs (AMD EPYC 9755).", "PBEsol single point, with a search for lower electronic states, in the DFT code, 7 runs (107 to 109 atoms): 139 to 525 s each on 8 vCPUs (AMD EPYC, AMD EPYC 9755).", "RPBE single point, with a search for lower electronic states, in the DFT code, 7 runs (107 to 109 atoms): 259 to 495 s each on 8 vCPUs (AMD EPYC, AMD EPYC 9755)."]}